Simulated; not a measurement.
{"formula": "Rb3Co(CN)6", "space_group": "P2_1/c", "property": "band gap under pressure", "method": {"name": "r²SCAN, from cells of slightly less and more volume with the shape and atoms relaxed, at 0 K", "program": "dft", "known_error": "In our tests of r²SCAN on nine mostly stiff crystals without moments, the gap's dE/d ln V was on average 1.0 eV from the measured one and its dE/dP 7 meV per GPa, though a soft crystal's error per GPa can be many times that."}, "notes": ["The remaining notes are on the crystal's structure and ground state.", "The gap in r²SCAN is typically 20 to 30% too narrow, by our tests.", "r²SCAN puts the magnetic metals Cr, Fe and Co too low in energy beside many of their compounds, so this crystal's energy above the hull may be too high."], "caution": "Some of these results are doubtful; see the notes after them.", "structure": {"cell": {"a": 7.242, "b": 10.615, "c": 8.688, "beta": 108.04}, "sites": [["Rb", "2a", 0, 0, 0], ["Rb", "4e", 0.4986, 0.2281, 0.1269], ["Co", "2c", 0, 0, 0.5], ["C", "4e", 0.1163, 0.6592, 0.0228], ["C", "4e", 0.1738, 0.0556, 0.3925], ["C", "4e", 0.181, 0.0463, 0.6983], ["N", "4e", 0.1952, 0.7439, 0.5406], ["N", "4e", 0.2811, 0.0895, 0.3254], ["N", "4e", 0.2936, 0.0731, 0.8219]], "relaxed_in": "r²SCAN", "starting_structure": "a calculated one from the Materials Cloud three-dimensional crystals database, as copied in the data set Massive Atomic Diversity"}, "values": {"gap_slope_with_pressure_meV_per_GPa": 48.7, "gap_slope_with_log_volume_eV": -0.88, "least_direct_gap_slope_with_log_volume_eV": -0.9, "hydrostatic_bulk_modulus_GPa": 18.0}, "ground_state": {"method": "r²SCAN", "program": "dft", "energy_above_hull_meV_per_atom": 38, "band_gap_eV": 4.84, "magnetic_order": "none"}, "notes_on_the_results": {"notes": ["With 2% less and more volume (steps of 0.02 in ln V), and the shape and atoms relaxed, the pressure changes by +0.38 and −0.34 GPa, which is a bulk modulus of 18.0 GPa. Each 1% of volume changes a by 0.54%, b by 0.24% and c by 0.21%, and the angles too.", "The r²SCAN gap changes by +18 meV when squeezed and by −17 meV when stretched, so dE/d ln V is −0.88 eV and dE/dP is 48.7 meV per GPa.", "The least direct gap changes by +18 meV when squeezed and by −18 meV when stretched, so its dE/d ln V is −0.90 eV and its dE/dP is 49.8 meV per GPa.", "A slope of under 1 eV in the volume is within the method's error, so even its sign is unsure."]}, "run_times": {"this_property": ["r²SCAN relaxation in a fixed cell, 9 runs (32 atoms, 60 k-points): from 19 s (2 steps) to 34 s (4 steps) on 16 vCPUs (AMD EPYC), summing to 3.9 min.", "r²SCAN single point with band energies, 3 runs (32 atoms, 20 k-points, bands at 58 k-points): 17 to 19 s each on 16 vCPUs (AMD EPYC), summing to 53 s.", "Together these used 77 vCPU-minutes."]}}